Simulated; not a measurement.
{"formula": "Sc5Pd6Zn", "space_group": "Immm", "property": "optical response and colour of a metal", "method": {"name": "r²SCAN", "program": "dft", "known_error": "In our tests on 21 metals, its reflectance near 633 nm missed the measured one by 4 percentage points in the median, but by 19 to 28 in copper, TiN and AuAl₂, and in an earlier test by 38 in VN."}, "notes": ["The spectrum is that of independent particles, without local fields or spin–orbit coupling. The free electrons' damping isn't calculated, but taken as 0.1 eV. The transitions between bands are smeared by 0.1 eV, and their lifetimes, which would smooth peaks and dips, are left out.", "A reflectance is a flat surface's at normal incidence, and the colour is that of its mirror reflection in daylight. They and ε are means over polarisations. The film is free-standing and has that mean ε, and the sunlight is AM1.5G. The sphere is far smaller than the wavelength, and a value for a range is a mean over photon energy. The dip is the lowest clear local minimum from 390 to 750 nm, and its place is only rough.", "The lowest plasmon is taken as the first energy at which ε₁ rises through zero with an ε₂ under 2, or under 5 if that zero is sharp. The strongest peak of energy loss can lie far higher. Over 8 eV ε₁ often grazes zero, so the plasmon can be many eV wide, and another zero could have counted. Its energy hasn't been tested against measurement."], "values": {"unscreened_plasma_energy_of_free_electrons_eV": 4.78, "least_unscreened_plasma_energy_over_polarisations_eV": 4.4, "polarisation_of_plasmon_and_onset": "along b", "lowest_plasmon_eV": 11.05, "interband_onset_eV": null, "reflectance_percent": {"450 nm": 28, "550 nm": 38, "633 nm": 55, "650 nm": 60}, "permittivity_at_633_nm": {"ε1": -4.1, "ε2": 5.3}, "dip_in_reflectance": {"wavelength_nm": 410, "reflectance_percent": 27}, "interband_ε2": {"0.5 eV": 106, "0.75 eV": 38, "1 eV": 18, "1.25 eV": 9.5, "1.5 eV": 6.5, "2 eV": 5.1, "3 eV": 5.8, "5 eV": 15}, "plasmonic_quality_−ε1/ε2_at_633_nm": 0.78, "colour_CIELAB": {"L*": 70, "a*": 7, "b*": 15, "C*": 16}, "sunlight_absorbed_by_an_opaque_piece_percent": 36, "daylight_through_a_10_nm_film_percent": 54, "width_of_hyperbolic_range_eV": 0.0, "absorption_of_a_small_sphere_in_water_um2_per_um3": {"400 to 700 nm": 30, "700 to 1350 nm": 5.3}, "mean_interband_ε2_from_800_to_2500_nm": 28}, "structure": {"cell": {"a": 4.6, "b": 6.524, "c": 13.752}, "sites": [["Sc", "2a", 0, 0, 0], ["Sc", "4i", 0, 0, 0.342], ["Sc", "4j", 0.5, 0, 0.1695], ["Pd", "4h", 0, 0.259, 0.5], ["Pd", "8l", 0, 0.2489, 0.1669], ["Zn", "2d", 0.5, 0, 0.5]], "relaxed_in": "r²SCAN", "starting_structure": "a calculated one from the Alexandria database"}, "ground_state": {"method": "r²SCAN", "program": "dft", "energy_above_hull_meV_per_atom": 23, "magnetic_order": "none"}, "notes_on_the_results": {"notes": ["The free electrons' plasma energy is 4.78 eV (4.4 along a, 5.4 along b and 4.4 along c). The plasmon is given for light polarised along b, where the crystal conducts best. That polarisation's ε₁ first rises through zero at 2.50 eV, but with an ε₂ of 6.3 that is too damped to count as a plasmon. The lowest zero that is sharp, or has little loss, is the plasmon at 11.05 eV.", "Up to 8 eV, the mean ε₂ of the transitions between bands has a local peak of 16 at 4.9 eV. For light polarised along b, the ε₂ of the transitions between bands is already over 1 at 0.3 eV, the lowest energy that is looked at, so no onset is given. A clear window, in which it stays under 1 just above the plasmon, is looked for only where the plasmon lies under 5 eV.", "Between 0.5 and 5 eV, a small sphere of it in water absorbs with its most prominent peak at 1.99 eV, where its cross-section for each volume is 40 μm² per μm³ and ε is −3.3 + 4.8i for the polarisation that absorbs most. The sphere's plasmon needs ε₁ near −3.5 and a small ε₂.", "From 2.28 eV to 2.52 eV, ε₁ is negative for one polarisation and positive for another. But to count as hyperbolic it has to be larger in size than ε₂ in both, and no such range is 0.05 eV wide. Within that stretch it comes nearest at 2.45 eV, where ε is 0.52 + 6.0i along a, −0.24 + 6.3i along b and −0.56 + 6.3i along c."]}, "run_times": {"this_property": ["r²SCAN single point with independent-particle optics (12 atoms, 320 k-points, 160-point k-mesh for the optics, 207 bands, k·p interpolation between the k-points): 2.8 min on 4 vCPUs (AMD EPYC)."]}}